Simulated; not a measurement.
{"material": "amorphous Ta₇₅Ba₁₃Ge₁₂ oxide", "nominal_atomic_percent": {"Ba": 4.01, "Ge": 3.7, "O": 69.18, "Ta": 23.11}, "how_its_cells_were_made": "The learned potential PET-MAD-S 1.6 cooled 6 melts of about 101 atoms (starting temperature 4200 to 4500 K) at 93 to 98 K/ps, with its pressure corrected to DFT's, to 45% of their starting temperature, and then to 300 K in a few ps. VASP, in r²SCAN+rVV10 without spin, then relaxed each glass's atoms and volume at 0 K. Springs kept the hot anions from pairing. So fast a quench leaves more disorder than a real glass has, and the composition may really crystallise or unmix.", "cells": 6, "density": {"method": "The volume that VASP's r²SCAN+rVV10 gave after the learned potential's quench.", "known_error": "It was 4% from the measured density (root mean square) in 45 oxide glasses and dense films.", "g_per_cm3": 7.03}, "thermal_conductivity": {"method": "Calculated by the harmonic theory of Allen and Feldman, in r²SCAN+rVV10 without spin, by our plane-wave PAW DFT code. That relaxed each cell's atoms again at its volume, to 0.003 eV/Å, and found its force constants by perturbation theory, at 500 eV and Γ. They were interpolated to 4×4×4 wavevectors, with the long-ranged forces of the Born charges. A mode's diffusivity sums its couplings to the others by the heat flux, and we gave that sum's delta function a Gaussian's standard deviation of 1 to 1.1 meV, which is four spacings of the lower half of the modes. The modes have Bose–Einstein statistics, and the structure is frozen at every temperature. Anharmonicity, the long free paths of sound waves, any electrons' heat and a film's interfaces are left out.", "known_error": "It usually reads low, and it failed its check on films. For about 55 bulk oxide glasses at room temperature, it gave a median 0.8 of the measured value, and 0.65 to 1.1 for eight in ten. About a quarter of those were measured as diffusivities, which we multiplied by our own heat capacities. For 19 oxide and nitride films the median was 0.8 too, but that range was 0.5 to 1.6, and it predicted the changes between one laboratory's films no better than assuming none. In–Zn and In–Ga–Zn oxides read 0.45 to 0.75, and no oxide of Hf or Zr could be checked. Other temperatures are nearly unchecked, and the cold values can be much lower still, as Si₃N₄'s was at 100 K.", "numerical_tests": "In tests on three to fourteen oxide cells each, other k-points, a higher cutoff or HSE06 moved the value at 300 K by under 2%. Twice the atoms moved Al₂O₃'s by 2%, and SiO₂'s by −1 ± 8%. VASP's force constants, with our own sum, agreed within 3% in two cells.", "at_300_k_w_per_m_k": 0.598, "its_standard_error_over_the_cells": 0.02, "by_cell_at_300_k_w_per_m_k": {"1": 0.497, "2": 0.61, "3": 0.581, "4": 0.604, "5": 0.661, "6": 0.638}, "thermal_diffusivity_at_300_k_mm2_per_s": 0.28, "by_temperature_w_per_m_k": {"100 K": 0.327, "150 K": 0.43, "200 K": 0.504, "250 K": 0.558, "300 K": 0.598, "400 K": 0.651, "500 K": 0.682, "600 K": 0.701}}, "minimum_thermal_conductivity": {"method": "Cahill and Pohl's formula, for comparison, with the speeds of sound from Voigt's averages of VASP's r²SCAN+rVV10 elastic constants. For those a learned potential proposed how the ions follow a strain.", "known_error": "For about 75 oxides and nitrides, the value at 300 K was a median 1.0 times the measured one, and 0.7 to 1.6 for eight in ten. Such cells' Young's moduli average about a fifth under the measured ones, so the speeds are probably a tenth low.", "longitudinal_and_transverse_speeds_km_per_s": [3.79, 2.04], "at_300_k_w_per_m_k": 0.7, "at_high_temperature_w_per_m_k": 0.74}, "thermodynamics": {"method": "Our harmonic sums over the same r²SCAN+rVV10 modes of our DFT code, at constant volume.", "known_error": "They weren't checked against measurements. They leave out anharmonicity, expansion, the glass transition and the configurational entropy.", "heat_capacity_j_per_g_k": {"100 K": 0.137, "150 K": 0.196, "200 K": 0.242, "250 K": 0.277, "300 K": 0.303, "400 K": 0.338, "500 K": 0.359, "600 K": 0.372}, "vibrational_entropy_at_300_k_j_per_k_and_mole_of_atoms": 21.1, "zero_point_energy_mev_per_atom": 70.5}, "vibrations": {"method": "Our sums over the same harmonic r²SCAN+rVV10 modes and Allen–Feldman diffusivities of our DFT code, with the cells pooled. A participation ratio is 1 where all atoms share a mode's energy equally.", "known_error": "They weren't checked against measurements. In four cells of various glasses, VASP's wavenumbers agreed within about 5 cm⁻¹ (root mean square). So small a cell describes the lowest band poorly, and overstates a localised mode's participation ratio.", "columns": ["per cent of the modes", "their mean diffusivity in mm²/s", "per cent of the conductivity at 300 K", "their mean participation ratio at Γ", "per cent of the infrared intensity at Γ, by the Born charges of every cell"], "by_wavenumber_per_cm": {"0 to 100": [12.7, 0.452, 27.2, 0.22, 0.9], "100 to 200": [17.9, 0.294, 24.4, 0.34, 4.8], "200 to 300": [16.2, 0.26, 17.9, 0.37, 12.5], "300 to 400": [12.8, 0.25, 12.2, 0.32, 13.3], "400 to 500": [11.2, 0.176, 6.6, 0.24, 12.3], "500 to 600": [7.5, 0.171, 3.6, 0.16, 15.9], "600 to 700": [7.6, 0.214, 3.7, 0.18, 22.8], "700 to 800": [5.2, 0.221, 2.1, 0.17, 10.1], "800 to 900": [4.6, 0.268, 1.8, 0.2, 4.7], "900 to 1000": [4.2, 0.12, 0.6, 0.11, 2.7], "1000 to 1100": [0.1, 0.009, 0.0, 0.05, 0.0]}}, "dielectric_response": {"method": "Perturbation theory in r²SCAN+rVV10 by our DFT code, on a shifted 2×2×2 mesh, with the ions' part from the harmonic modes at Γ. One soft mode can dominate that part in a cell, so these are medians over every cell.", "known_error": "These weren't themselves checked against measurements. In 356 oxide cells both constants were a median 2% above those of a method in VASP, whose static constant erred by about 25% against measured oxides. That one was 1.6 to 1.8 times too high for five of nine films with much La or Zr, and only 0.4 to 0.6 of the four highest measured constants, those of Nb₂O₅, SrTa₂O₆, LaLuO₃ and a bismuth borate.", "electronic_dielectric_constant": 4.06, "static_dielectric_constant": 18.0, "mean_born_charges_e": {"Ba": 2.92, "Ge": 3.91, "O": -2.36, "Ta": 5.95}}, "run_times": ["r²SCAN+rVV10 relaxation, perturbation theory with a field and Allen–Feldman sums in our DFT code, 6 runs (97 to 104 atoms): 513 to 859 s each on 16 vCPUs (AMD EPYC)."]}